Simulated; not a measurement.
{"formula": "Sc4NiCu2Zn", "space_group": "R-3m", "property": "orbital make-up of the electronic states", "method": {"name": "r²SCAN, with Löwdin's projections of the states", "program": "our DFT code", "known_error": "In our tests on 61 crystals, our DFT code and VASP agreed within 0.05 eV on a centre and 1 point on a share nine times in ten, but another choice of orbitals often changes a share by 10 to 60% of itself, and typically moves a centre by 0.1 eV, or by 0.3 for an early metal's d and 0.7 for a metal's p."}, "notes": ["Our DFT code projects the states on free atoms' orbitals, made orthogonal by Löwdin's method, and our own script averages over energy, so counts and shares are approximate.", "A shell's centre is the mean energy of the middle 80% of its filled states, over all its element's atoms, and its marks are the means around their 10% and 90% points. Its count includes its share of the bonds, so a formally empty shell has one too.", "In our tests against measurement (in arXiv:1505.05245 and arXiv:2007.11150), r²SCAN put the d states of Zn and Cd 1.6 to 3.2 eV too high.", "Energies are from the Fermi level, and states are counted down to −12 eV, or −17 for Sc 3d and Zn 3d. A shell may have gaps between its marks, so its centre is a mean and needn't be a level. Weight in a distant band can pull a mark far out, and the centre too.", "Densities of states are of both spins, and are converged to about 5%, except beside narrow peaks and in dips. Those at the Fermi level are averaged over about 0.1 eV, so beside a steep edge they take in its tail.", "The rest of the states lies in shells that aren't named, such as most elements' outer s, or in no orbital, as between the atoms. Most metals' empty p shells aren't projected on, so their neighbours' counts and shares take in part of that weight.", "The d shell of Sc is wide enough to take in part of the neighbours' states, so its weight in the filled states and at the Fermi level can be too high."], "values": {"filled_shells": {"Sc 3d": {"electrons_per_atom": 2.0, "centre_eV": -1.89, "lower_mark_eV": -4.1, "upper_mark_eV": -0.3}, "Ni 3d": {"electrons_per_atom": 8.9, "centre_eV": -2.07, "lower_mark_eV": -2.7, "upper_mark_eV": -1.4}, "Cu 3d": {"electrons_per_atom": 9.7, "centre_eV": -3.37, "lower_mark_eV": -3.7, "upper_mark_eV": -2.7}, "Zn 3d": {"electrons_per_atom": 9.9, "centre_eV": -7.3, "lower_mark_eV": -7.3, "upper_mark_eV": -7.3}}, "states_at_the_fermi_level_per_eV_per_atom": 0.56, "mean_states_per_eV_per_atom_in_ranges_from_the_fermi_level": {"−1.5 to 0 eV": 0.6, "−0.3 to 0 eV": 0.59, "0 to 0.3 eV": 0.68, "0 to 1.5 eV": 0.84}, "shares_at_the_fermi_level_percent": {"Sc 3d": 60, "Ni 3d": 8, "Cu 3d": 4, "the rest": 28}, "states_at_the_fermi_level_per_eV_per_atom_of_its_element": {"Sc 3d": 0.67, "Ni 3d": 0.36, "Cu 3d": 0.096, "Zn 3d": 0.013}}, "structure": {"cell": {"a": 4.583, "c": 22.392}, "sites": [["Sc", "6c", 0, 0, 0.1204], ["Sc", "6c", 0, 0, 0.3712], ["Ni", "3a", 0, 0, 0], ["Cu", "6c", 0, 0, 0.2461], ["Zn", "3b", 0, 0, 0.5]], "relaxed_in": "r²SCAN", "starting_structure": "a calculated one from the Alexandria database"}, "ground_state": {"method": "r²SCAN", "program": "our DFT code", "energy_above_hull_meV_per_atom": 2, "magnetic_order": "none"}, "notes_on_the_results": {"notes": ["Within 1.5 eV of the Fermi level the density of states, per eV and atom and averaged over about 0.1 eV, is highest (1.54) at +0.80 eV. It stays above half of that from +0.38 to +0.97 eV. Within 1.5 eV of the Fermi level it is lowest (0.19) at +1.15 eV."]}, "run_times": {"this_property": ["Our DFT code, r²SCAN single point with density of states (8 atoms, 9×9×9 k-mesh, 17×17×17 k-mesh for the density of states): 29 s on 16 vCPUs (AMD EPYC)."]}}